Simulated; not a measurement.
{"formula": "FeCo4", "space_group": "C2/m", "property": "optical response and colour of a metal", "method": {"name": "r²SCAN", "program": "dft", "known_error": "In our tests on 21 metals, its reflectance near 633 nm missed the measured one by 4 percentage points in the median, but by 19 to 28 in copper, TiN and AuAl₂, and in an earlier test by 38 in VN."}, "notes": ["The spectrum is that of independent particles, without local fields or spin–orbit coupling. The free electrons' damping isn't calculated, but taken as 0.1 eV. The transitions between bands are smeared by 0.1 eV, and their lifetimes, which would smooth peaks and dips, are left out.", "A reflectance is a flat surface's at normal incidence, and the colour is that of its mirror reflection in daylight. They and ε are means over polarisations. The film is free-standing and has that mean ε, and the sunlight is AM1.5G. The sphere is far smaller than the wavelength, and a value for a range is a mean over photon energy. The dip is the lowest clear local minimum from 390 to 750 nm, and its place is only rough.", "These are the figures of the magnetic order that is given, and can change much with that order. The plasma energy and colour can be far off if the moments are false.", "The lowest plasmon is taken as the first energy at which ε₁ rises through zero with an ε₂ under 2, or under 5 if that zero is sharp. The strongest peak of energy loss can lie far higher. Over 8 eV ε₁ often grazes zero, so the plasmon can be many eV wide, and another zero could have counted. Its energy hasn't been tested against measurement.", "The remaining notes are on the crystal's structure and ground state.", "r²SCAN puts the magnetic metals Cr, Fe and Co too low in energy beside many of their compounds, so one that has been made can seem unstable, most of all where that element is among its competing phases.", "r²SCAN can give a metal moments that are too large, or that the real one lacks, and can choose the wrong order."], "structure": {"cell": {"a": 11.601, "b": 3.975, "c": 2.437, "beta": 98.12}, "sites": [["Fe", "2a", 0, 0, 0], ["Co", "4i", 0.2007, 0, 0.8078], ["Co", "4i", 0.4, 0, 0.6041]], "relaxed_in": "r²SCAN", "starting_structure": "a calculated one from the Alexandria database"}, "values": {"unscreened_plasma_energy_of_free_electrons_eV": 7.62, "least_unscreened_plasma_energy_over_polarisations_eV": 7.44, "polarisation_of_plasmon_and_onset": "none, as they are those of the mean ε", "lowest_plasmon_eV": 15.52, "interband_onset_eV": null, "reflectance_percent": {"450 nm": 54, "550 nm": 51, "633 nm": 50, "650 nm": 51}, "permittivity_at_633_nm": {"ε1": -1.7, "ε2": 14}, "dip_in_reflectance": {"wavelength_nm": 620, "reflectance_percent": 50}, "interband_ε2": {"0.5 eV": 59, "0.75 eV": 24, "1 eV": 15, "1.25 eV": 9.7, "1.5 eV": 9.3, "2 eV": 14, "3 eV": 18, "5 eV": 4.7}, "plasmonic_quality_−ε1/ε2_at_633_nm": 0.12, "colour_CIELAB": {"L*": 77, "a*": 0, "b*": -3, "C*": 3}, "sunlight_absorbed_by_an_opaque_piece_percent": 31, "daylight_through_a_10_nm_film_percent": 26, "width_of_hyperbolic_range_eV": 0.0, "absorption_of_a_small_sphere_in_water_um2_per_um3": {"400 to 700 nm": 15, "700 to 1350 nm": 4.9}, "mean_interband_ε2_from_800_to_2500_nm": 19}, "ground_state": {"method": "r²SCAN", "program": "dft", "energy_above_hull_meV_per_atom": 24, "magnetic_order": "ferromagnetic"}, "notes_on_the_results": {"notes": ["The free electrons' plasma energy is 7.62 eV (7.9 at 14° from c, 7.6 at 22° from a and 7.4 along b). The mean ε₁ first rises through zero at 6.77 eV, but with an ε₂ of 3.2 that is too damped to count as a plasmon. With such a loss a zero counts only if its width is under a fifth of its energy, and this one's width is 1.43 eV. The lowest zero that is sharp, or has little loss, is the plasmon at 15.52 eV.", "Up to 8 eV, the mean ε₂ of the transitions between bands has local peaks of 18 at 2.6 eV and 7.7 at 7.2 eV. It is already over 1 at 0.3 eV, the lowest energy that is looked at, so no onset is given. A clear window, in which it stays under 1 just above the plasmon, is looked for only where the plasmon lies under 5 eV.", "Between 0.5 and 5 eV, a small sphere of it in water absorbs with its most prominent peak at 1.83 eV, where its cross-section for each volume is 16 μm² per μm³ and ε is −5.3 + 11i for the polarisation that absorbs most. By 5 eV that cross-section has risen further, to 104. The sphere's plasmon needs ε₁ near −3.5 and a small ε₂.", "From 2.04 eV to 2.58 eV, ε₁ is negative for one polarisation and positive for another, and that is the widest of several such stretches. But to count as hyperbolic it has to be larger in size than ε₂ in both, and no such range is 0.05 eV wide. Within that stretch it comes nearest at 2.23 eV, where ε is −0.55 + 17i at 30° from c and 0.51 + 16i at 38° from a."]}, "run_times": {"this_property": ["r²SCAN single point with independent-particle optics (5 atoms, 1,620 k-points, 810-point k-mesh for the optics, 94 bands, k·p interpolation between the k-points, spin-polarised): 94 s on 16 vCPUs (Intel Xeon)."]}}